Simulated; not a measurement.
{"formula": "V4InGaN2", "space_group": "P-6m2", "property": "plasma frequency and Fermi velocity", "method": {"name": "r²SCAN", "program": "The DFT code and BoltzTraP2 26.3.1", "known_error": "In our tests on 28 metals, its plasma frequencies missed the measured ones by 13% in the median and were mostly too high, most of all in the magnets Fe and FeSn, at 1.7 and 2.6 times the measured."}, "notes": ["BoltzTraP2 interpolated the bands from 528 irreducible k-points. The sums over the Fermi surface are at 300 K, without spin–orbit coupling. The plasma frequency is Drude's, unscreened. All electrons are taken to have one mean free path λ, which isn't calculated. Correlations that make electrons heavier are left out.", "These are the figures of the magnetic order that is given, and can change much with that order.", "The remaining notes are on the crystal's structure and ground state.", "r²SCAN can give a metal moments that are too large, or that the real one lacks, and can choose the wrong order."], "caution": "The crystal's structure or ground state is in some doubt; see the notes after the results.", "values": {"plasma_frequency_eV": 2.92, "rms_fermi_velocity_1e5_m_per_s": 2.7, "resistivity_times_mean_free_path_1e-16_ohm_m2": 16.3, "lowest_plasma_frequency_eV": 0.86, "highest_plasma_frequency_eV": 3.53, "resistivity_times_mean_free_path_along_best_axis_1e-16_ohm_m2": 11.2, "resistivity_times_mean_free_path_along_worst_axis_1e-16_ohm_m2": 170}, "structure": {"cell": {"a": 3.012, "c": 12.899}, "sites": [["V", "2g", 0, 0, 0.3395], ["V", "2h", "1/3", "2/3", 0.182], ["In", "1a", 0, 0, 0], ["Ga", "1d", "1/3", "2/3", 0.5], ["N", "2i", "2/3", "1/3", 0.2592]], "relaxed_in": "r²SCAN", "starting_structure": "a calculated one from the Open Quantum Materials Database"}, "ground_state": {"method": "r²SCAN", "program": "dft", "energy_above_hull_meV_per_atom": 65, "magnetic_order": "antiferromagnetic", "kind_of_order_is_decided_in_this_method": false}, "notes_on_the_results": {"notes": ["The plasma frequency is 3.53 eV in the ab plane and 0.86 along c, with a root mean square of 2.92. On their own k-mesh, these sums have 0.57 states per eV and atom at the Fermi level.", "The resistivity times λ is 11.2 × 10⁻¹⁶ Ω m² in the ab plane and 170 along c, with a harmonic mean of 16.3.", "The remaining notes are on the crystal's structure and ground state.", "The magnetic order is undecided, since the lowest states are too close to rank with confidence."]}, "run_times": {"this_property": ["r²SCAN single point with band energies, 7 runs (16 atoms, 578 k-points, spin-polarised): from 26 s (bands at 54 k-points) to 93 s (bands at 320 k-points) on 16 vCPUs (AMD EPYC), summing to 6.7 min.", "BoltzTraP2, band interpolation and Boltzmann transport, 4 runs (16 atoms, 20 bands): from 6 s (54 irreducible k-points) to 9 s (528 irreducible k-points) on 4 vCPUs (Intel Xeon), summing to 28 s.", "Together these used 1.8 vCPU-hours."]}}